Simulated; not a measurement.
{"formula": "Na2SrHgF8", "space_group": "P2/m", "property": "effective masses", "method": {"name": "r²SCAN without spin–orbit coupling or phonons, as the bare bands' conductivity masses, averaged over each edge's carriers at 300 K", "program": "The DFT code and BoltzTraP2 26.3.1", "known_error": "Our tests don't cover masses that fail their checks, or that are from a gap under 0.1 eV."}, "notes": ["Carrier masses, by BoltzTraP2 on the DFT code's bands in r²SCAN without spin–orbit coupling, whose gap is 0.09 eV. They are averaged over the carriers in all of a band edge's valleys at 300 K, with one relaxation time. The figures in these notes are only a guide, and aren't given as values.", "Values are capped at 50 mₑ. A heavier mass is only rough, and the interpolation's noise can make it far too light.", "The remaining notes are on the crystal's structure and ground state.", "r²SCAN can choose the wrong magnetic order, or give one to a crystal that really has none."], "caution": "Some of these results are doubtful; see the notes after them.", "structure": {"cell": {"a": 4.063, "b": 7.641, "c": 5.486, "beta": 95.26}, "sites": [["Na", "2i", 0, 0.2476, 0], ["Sr", "1g", 0.5, 0, 0.5], ["Hg", "1h", 0.5, 0.5, 0.5], ["F", "2m", 0.0189, 0, 0.7543], ["F", "2n", 0.0637, 0.5, 0.2667], ["F", "4o", 0.4479, 0.2819, 0.7367]], "relaxed_in": "r²SCAN", "starting_structure": "a calculated one from the Alexandria database"}, "values": {"electron_mass_mₑ": null, "hole_mass_mₑ": null}, "ground_state": {"method": "r²SCAN", "program": "dft", "energy_above_hull_meV_per_atom": 51, "magnetic_order": "antiferromagnetic", "kind_of_order_is_decided_in_this_method": false}, "notes_on_the_results": {"notes": ["Electrons: 7.05 mₑ along b, 19.3 along a and 120 normal to the ab plane, with a harmonic mean of 14.8. Their density-of-states mass, with all bands and valleys, is 8.77 mₑ. At the edge's own wavevector, the next band of its spin lies 0.33 eV higher. Among the states within 0.1 eV of the edge, that vertical distance falls to about 0.22 eV.", "Holes: 0.96 mₑ along c, 19.4 normal to the bc plane and 170 along b, with a harmonic mean of 2.73. Their density-of-states mass, with all bands and valleys, is 6.99 mₑ. At the edge's own wavevector, the next band of its spin lies 0.57 eV lower. Among the states within 0.1 eV of the edge, that vertical distance falls to about 0.43 eV.", "The magnetic cell is twice as large as the crystal's primitive cell. That folds the bands, so the next band can be the same one, brought from another wavevector.", "With a gap under 0.1 eV the masses are unsure, since a slight error in the levels could close it, or change a light mass greatly.", "The remaining notes are on the crystal's structure and ground state.", "The magnetic order is undecided, since the lowest states are too close to rank with confidence.", "In r²SCAN, a gap as narrow as this crystal's is often half the real one, or less."]}, "run_times": {"this_property": ["r²SCAN single point with band energies, 6 runs (24 atoms, 288 k-points, spin-polarised): from 96 s (bands at 14 k-points) to 2.3 min (bands at 320 k-points) on 16 vCPUs (Intel Xeon), summing to 12 min.", "BoltzTraP2, band interpolation and Boltzmann transport (24 atoms, 8 bands, 585 irreducible k-points): 17 s on 4 vCPUs (AMD EPYC).", "Together these used 3.2 vCPU-hours."]}}